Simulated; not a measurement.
{"title": "A matched pair for the selective deposition of Mn: Mn(EtCp)₂, with aniline as the inhibitor, on Cu(111) and on SiOCH", "precursor": "Mn(EtCp)₂ [bis(ethylcyclopentadienyl)manganese]", "inhibitor": "aniline", "co-reactant": "H₂ [hydrogen]", "series": ["Selective deposition: each precursor, after aniline, on two surfaces. The first is bare Cu(111), and the second is methylated amorphous SiO₂ (a model of SiOCH), with 2.8 Si–CH₃ and 1.4 OH per nm²"], "method": "Plane-wave PAW DFT, on periodic slabs. Learned potentials quenched any glass and proposed the poses and paths, and r²SCAN+rVV10 refined the lowest, so it gives the structures, bond lengths and charges. The other functionals' energies are single points on those structures, with hybrids only where the slab has a gap. A lower pose or path may exist, and only a few sorts of first reaction were searched. On a layer those were up to three sorts at what is left of the surface, and one attack on the inhibitor.", "known_errors": "Such calculations failed our test of whether they predict a measured selectivity. A kinetic rule, which we fixed beforehand, turned their energies into a call of growth on one surface, on the other, or with no selectivity. It was right for 22 of 50 published cases (44%), where always saying “no selectivity” is right for 25. Of the 25 selective cases it got 6 and had 3 backwards, and it called 9 of the other 25 selective. Where all the functionals agreed it was right for 19 of 38. On 24 further cases it got 11, as does that same guess. This tests the slabs, the energies and that rule together, and says nothing of any one energy's accuracy. The simpler comparisons of rates that are given here weren't tested themselves, and neither they nor the methods' agreement should be read as a forecast of whether or where a film grows. Each surface is one small, ideal patch, which is taken to stay as it is. A rate is that of the most reactive site that was found, however scarce, so a face with few such sites can seem as reactive as one with many. Steps, grain boundaries, dirt, later reactions, the precursor's decomposition in the gas and the growth of nuclei are left out, so a ratio of first steps' rates isn't a film's selectivity. This method's transition states missed our check against measurements: r²SCAN+rVV10 put 18 of 19, mostly of small molecules on silicon and metals, lower against the gas than experiments do, and was off by 0.38 eV on average (76% of their mean size, or 3.7 decades in a rate at 250 °C), and rev-vdW-DF2 by 0.30 eV (59%). A second check judged r²SCAN+rVV10's mean errors by pass marks that we fixed beforehand. Its measurements are mostly of small molecules, and its desorptions mostly of weakly bound ones, near 200 K. The 55 free-energy barriers to desorption from metals were 22% off, mostly too high, which passes, but is no better than guessing one value for all (rev-vdW-DF2 was 30% off, mostly too low, and misses). Without Au and Ag r²SCAN+rVV10's error is 32%, which would miss. The 31 on bare oxides and graphite were 18% off, which passes (rev-vdW-DF2 was 29% off, and misses). The 20 prefactors of desorption were 1.5 decades off, mostly too high, which only just passes, but is no better than guessing one value for all. The 16 free-energy barriers to a first reaction on metals were 26% off, mostly too low, which misses (rev-vdW-DF2 was 26% off, mostly too low, and misses). The 14 free-energy barriers to a layer's decomposition on metals were 51% off, mostly too high, which misses, and is no better than guessing one value for all (rev-vdW-DF2 was 50% off, and misses). The worst was four times too high, in a perfect layer that left its fragments no free site, and 3 more layers gave no value. The 10 chances that a precursor reacts at a collision were 4.2 decades off, too high in 8, which misses, and is no better than guessing one value for all (rev-vdW-DF2 was 4.0 decades off, too high in 8, and misses). About half of those references are our estimates from the dose that saturates a face, whereas the calculation is for its best site. The 12 chances that H₂ or CH₄ reacts at a collision with a metal were 1.6 decades off, too high in 12, which passes (rev-vdW-DF2 was 1.0 decades off, too high in 10, and passes). The 43 full layers' densities were 27% off, which misses. On metals the outcome was right for 42 of 43 molecules that react on heating, and 18 of 27 that leave whole, which misses. Another 5 of its slowest cases hadn't ended. No rate was checked for a precursor of Mo, Ru or Hf, on a native oxide, or for any precursor on a layer. The SiOCH slab may not be in its lowest form. ", "definitions": "Energies are electronic ones, in eV, with no zero-point term. A binding energy, a top and a reaction energy count from the surface and the molecule apart, and are negative where they lie lower. A reaction's top is its highest saddle, or what stands in for one, and its products may lie higher still. Its barrier is that top above the whole molecule's bound state, as it's given. No barrier was searched between that state and the gas or a path's start, so the desorption barrier is taken as the binding's size. A reaction's values are those of the site where its path was followed, and its product may lie lower at another. A table of the fastest reaction's rates takes each method's own fastest at each temperature. But on a layer each reaction's way in from the gas was followed too, and gives the top where it's the harder step. A layer's loss counts from the intact layer, with any co-reactant apart. It's that of one of the better-held molecules, so a weaker one may go sooner, and the last ones later. A method that has no value for it is given r²SCAN+rVV10's in the fates. Those and the uptakes are a freshly dosed layer's, before any co-reactant. A star marks what is bound to the surface, and ·H a molecule or ligand that has taken up a hydrogen.", "rates": {"about": "Rates are by transition-state theory, from each named method's energies on r²SCAN+rVV10's structures, with a value for each temperature. The spread is the range of the methods' logarithms. rev-vdW-DF2 and optB88-vdW are close kin, so their agreement shows little. Gases are ideal, with their translation, rigid rotation, symmetry number and spin. Calculated vibrations are r²SCAN+rVV10's harmonic ones, of the whole molecule and of the surface's light atoms that it engages. A small imaginary one counts as real, and any under 50 cm⁻¹ is raised to that. Estimated vibrations come from a rule of ours, which turns a gas's rigid motions into soft vibrations and is fitted to calculated ones, so their prefactors are only typical ones. On 919 calculated states, most of them outside that fit, it misses the free energy's thermal part by 12% on average (about 13-fold in a rate at 280 °C), and by far more with bulky ligands, so it's shifted to match a like calculated state where there is one. For a bulky precursor that is bonded or reacting on an insulator's layer, that shift instead comes from fits of ours to how tightly its structure is held, made on about 4,000 calculated states. With each face left out in turn, they miss those states' thermal part by 5% on average (about threefold in a rate at 250 °C). They're less sure in the most crowded states, and at a top that is no saddle. On a conductor's layer the same fits are used, and are less sure, since they were made on insulators. They're corrected there by half of their mean miss on the clean face, for that precursor or else for others. Every site is taken to cover 0.2 nm², to match the calculated one, to ignore its neighbours and to trap each molecule that strikes it while it's empty. Desorption follows from that by detailed balance. “At once” marks a constant over kT/h, about 10¹³ s⁻¹, where this theory fails and no spread is given. A reaction's rate is how fast an unreacted site is converted for good, if that were its only reaction. A product can fall back until its by-product leaves, or until a further step uses it up, which is assumed to take a second. Only the time that a site spends unreacted is counted, so a rate can exceed that step's. A layer's group that leaves as a molecule counts as lost only once it's in the gas. An H atom that splits off an arriving molecule on a metal is assumed not to return. The rate includes the wait for a molecule, so it can't exceed the collisions, and methods that all reach that limit may still differ on the barrier. Tunnelling, other conformers and a weakly bound molecule's free gliding are left out, so the spread isn't the whole error. These are single steps on an ideal face, and not rates of growth.", "celsius": [150, 250, 350], "pressures_Pa": {"precursor": 10, "inhibitor": 100, "co-reactant": 100}}, "surfaces": {"Cu(111)": {"is": "bare Cu(111)", "work_function_eV": {"r²SCAN+rVV10": 4.93}}, "SiOCH": {"is": "methylated amorphous SiO₂ (a model of SiOCH), with 2.8 Si–CH₃ and 1.4 OH per nm²", "note": "This is one patch of 1.5 nm² of one glass, whose sites differ from each other and from other patches'. It has strained small rings, and hollows about 5 Å deep. Its methyls are all on top, where a real low-k film also has them inside, and often pores.", "slab's_band_edges_from_the_vacuum_eV": {"r²SCAN+rVV10": {"highest_filled": -7.73, "lowest_empty": -1.43}, "HSE06-D3(BJ)": {"highest_filled": -8.57, "lowest_empty": -1.24}}}}, "inhibitor_on_the_clean_surfaces": {"Cu(111)": {"cell": "0.88 nm², 64 atoms before the gas, 4×4 k-points and 510 eV", "whole_molecule": {"held_by": "1 bond between its N and the face's Cu", "shortest_distances_Å": {"its N to the face's Cu": 2.21}, "bader_charge_of_the_bound_molecule_e": 0.06, "binding_energy_eV": {"r²SCAN+rVV10": -1.18, "rev-vdW-DF2": -0.86, "optB88-vdW": -0.96, "spread": "0.32 eV (27%)"}, "vibrations": "calculated", "desorption": {"log10_prefactor_per_second_at_250_C": 17.2, "log10_rate_constant_per_second": {"r²SCAN+rVV10": [4.3, 6.8, 8.4], "rev-vdW-DF2": [8.1, 9.8, 11.0], "optB88-vdW": [6.9, 8.9, 10.2], "spread": [3.8, 3.0, 2.6]}}}, "fastest_reaction_by_r²SCAN+rVV10_at_250_C": {"equation": "aniline → NHPh* + H*, by N–H scission", "doubts": ["Some of these results are doubtful; see the notes after them."], "sort": "scission of its N–H bond", "lengths_at_its_top_Å": {"N–H, parting": 1.62}, "bader_charge_of_the_gas's_atoms_at_its_end_e": -0.78, "vibrations": "calculated", "log10_prefactor_per_second_at_250_C": 12.5, "notes_on_the_results": {"doubts": ["By r²SCAN+rVV10 at 250 °C its H could return within a second, so its rate holds only if that H is carried off.", "Its reaction energy is that of a lower form of the product, to which no way was calculated."]}}, "other_reactions": [{"equation": "aniline → C₆H₆N* + H*, by C–H scission"}]}, "SiOCH": {"cell": "1.45 nm², 109 atoms before the gas, 1×1 k-points and 540 eV", "whole_molecule": {"held_by": "1 hydrogen bond between its N and the face's H and 1 hydrogen bond between its H and the face's O", "shortest_distances_Å": {"its N to the face's H": 1.87, "its H to the face's O": 2.24}, "bader_charge_of_the_bound_molecule_e": 0.06, "binding_energy_eV": {"r²SCAN+rVV10": -0.93, "rev-vdW-DF2": -0.91, "optB88-vdW": -1.13, "HSE06-D3(BJ)": -1.05, "ωB97M-V": -0.98, "spread": "0.22 eV (24%)"}, "vibrations": "calculated", "desorption": {"log10_prefactor_per_second_at_250_C": 17.6, "log10_rate_constant_per_second": {"r²SCAN+rVV10": [7.8, 9.7, 10.9], "rev-vdW-DF2": [8.1, 9.9, 11.1], "optB88-vdW": [5.4, 7.8, 9.3], "HSE06-D3(BJ)": [6.3, 8.5, 9.9], "ωB97M-V": [7.2, 9.2, 10.5], "spread": [2.7, 2.1, 1.8]}}}, "fastest_reaction_by_r²SCAN+rVV10_at_250_C": {"equation": "aniline → NHPh* + H*, by N–H scission, opening one of the face's Si–O bonds", "doubts": ["Some of these results are doubtful; see the notes after them."], "sort": "scission of its N–H bond", "lengths_at_its_top_Å": {"N–H, parting": 1.48, "O–Si, parting": 1.95, "H–O, forming": 1.08, "N–Si, forming": 1.84}, "bader_charge_of_the_gas's_atoms_at_its_end_e": -0.11, "vibrations": "calculated", "log10_prefactor_per_second_at_250_C": 12.2, "notes_on_the_results": {"doubts": ["By r²SCAN+rVV10 at 250 °C its product mostly falls back, so its rate rests on the assumed further step, and would be higher if that is quicker."]}}, "other_reactions": [{"equation": "OH* + aniline → NHPh* + H₂O", "r²SCAN+rVV10": {"reaction_energy_with_the_by_product_in_the_gas_eV": 0.24}}]}}, "inhibitor_layers": {"Cu(111)": {"form": "a layer of C₆H₆N from aniline, held by N–Cu bonds (aniline → C₆H₆N* + ½ H₂)", "bonds_to_the_face": {"N–Cu": {"for_each_molecule": 2.0, "mean_Å": 2.04}}, "share_of_the_face_hidden_from_above": 1.0, "widest_opening_from_above_Å": 0.1, "widest_opening_with_one_missing_Å": 1.8, "energy_of_adding_the_first_eV": {"r²SCAN+rVV10": -0.46, "rev-vdW-DF2": -0.1, "optB88-vdW": -0.18, "spread": "0.36 eV (78%)"}, "notes_on_the_results": {"doubts": ["At 200 °C, with the inhibitor at 100 Pa and what it gives off at 0.1 Pa, this layer's free energy is about 1.2 eV a cell above that of the clean face, by r²SCAN+rVV10 and a lone molecule's thermal terms. So it would fill only with more of the inhibitor, or less of that gas."]}}, "SiOCH": {"form": "a layer of C₆H₆N and H from aniline, held by N–Si bonds, in which each molecule has opened one of the face's own bonds (aniline → C₆H₆N* + H*)", "doubts": ["Some of these results are doubtful; see the notes after them."], "height_Å": 5.3, "bonds_to_the_face": {"N–Si": {"for_each_molecule": 1.0, "mean_Å": 1.73}}, "hydrogen_bonds": {"the face's O–H to its N": {"for_each_molecule": 0.2, "mean_Å": 1.81}}, "share_of_the_face_hidden_from_above": 0.88, "widest_opening_from_above_Å": 2.2, "widest_opening_with_one_missing_Å": 3.1, "face's_protons_left_in_the_cell": {"O–H": 8}, "energy_of_adding_the_first_eV": {"r²SCAN+rVV10": -0.95, "rev-vdW-DF2": -0.88, "optB88-vdW": -1.04, "HSE06-D3(BJ)": -1.04, "ωB97M-V": -0.98, "spread": "0.16 eV (17%)"}, "notes_on_the_results": {"doubts": ["By r²SCAN+rVV10 this form wouldn't be taken up in 100 s at 100 Pa and then stay for a second, between 100 and 300 °C, so the layer may not form.", "Its first molecule's energy is -0.95 eV in r²SCAN+rVV10, where the separate calculation of its reactions on the clean face gave -0.54, at another site or in another pose or cell.", "The layer with a hole lies 0.5 eV above the best packing of as many molecules, and one of its face's atoms is 3.3 Å from its place on the clean face. So the hole may be more reactive than a site that was never filled."]}}}, "precursor_on_a_full_layer": {"SiOCH": "It wasn't calculated, since this layer isn't shown to stay at any of these temperatures, by any of the methods."}, "precursor_on_a_layer_with_one_molecule_missing": {"SiOCH": "It wasn't calculated, since this layer isn't shown to stay at any of these temperatures, by any of the methods."}, "run_times": {"about": "Measured hours of all the calculations that this pair draws on, most of which other records share. A card is a GPU.", "programs": ["dft", "dft", "PET-MAD-S 1.6.0", "dft-python", "simple-dftd3 1.7"], "r²SCAN+rVV10": {"core_hours": 2724.58}, "rev-vdW-DF2": {"core_hours": 174.1}, "optB88-vdW": {"core_hours": 165.05}, "HSE06-D3(BJ)": {"core_hours": 27.42, "card_hours": 0.08}, "ωB97M-V": {"core_hours": 42.03, "card_hours": 0.16}, "searches, and other runs": {"core_hours": 613.74, "card_hours": 0.22}}}